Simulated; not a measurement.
{"formula": "Sc2IrAl", "space_group": "P4/mmm", "property": "Mössbauer parameters", "of": {"nucleus": "193Ir"}, "method": {"name": "r²SCAN", "program": "dft", "known_error": "These runs use's own PAW data, which differ from the ground state's."}, "notes": ["Spin–orbit coupling is left out, which can move the gradients at and beside Ir. In our tests it moved some heavy elements' by next to nothing, and Bi's in Bi₂Se₃ by over half."], "values": {"sites": {"Ir": {"isomer_shift_mm_per_s": 1.4, "quadrupole_splitting_mm_per_s": -1.43, "Vzz_1e21_V_per_m2": -9.3, "asymmetry": 0, "Vzz_axis": "along c"}}}, "structure": {"cell": {"a": 3.307, "c": 6.532}, "sites": [["Sc", "2g", 0, 0, 0.2347], ["Ir", "1c", 0.5, 0.5, 0], ["Al", "1d", 0.5, 0.5, 0.5]], "relaxed_in": "r²SCAN", "starting_structure": "a calculated one from the Alexandria database"}, "ground_state": {"method": "r²SCAN", "program": "dft", "energy_above_hull_meV_per_atom": 80, "magnetic_order": "none"}, "notes_on_the_results": {"notes": ["The parameters are for atoms at rest. Velocities are for the γ ray of 73 keV. The splitting has the sign of eQVzz, for the ground level's tabulated quadrupole moment Q of +751 mb (Stone, IAEA, INDC(NDS)-0833, 2021).", "By Löwdin's projections in the DFT code, Ir's d orbitals hold 8.09 electrons, and dxy + dx²−y² − (dxz + dyz)/2 − dz² is +0.03, with z along the axis of Vzz. These counts move charge from anions to cations, so they compare only between sites with like neighbours, and to about 0.03 electron. A positive imbalance makes Vzz more positive, but uneven p orbitals, which aren't counted, often outweigh it.", "The isomer shift is against Ir metal, from the density at the nucleus by a straight line that is fitted to the measured shifts of 7 sites. So few sites make the known error itself unsure, and five of them are complex ions, which we calculated in salts of our own choice."]}, "run_times": {"this_property": ["r²SCAN single point with electric field gradients (4 atoms, 13,824 k-points): 70 s on 4 vCPUs (Intel Xeon).", "r²SCAN single point with electric field gradients on a coarser k-mesh as a check (4 atoms, 5,408 k-points): 40 s on 4 vCPUs (Intel Xeon).", "r²SCAN single point (4 atoms, 2,744 k-points): 17 s on 4 vCPUs (AMD EPYC).", "Together these used 8.5 vCPU-minutes."]}}